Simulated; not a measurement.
{"material": "amorphous SiO₂/largely crystalline HfO₂ with an oxide layer of Al, at 10.9×10¹⁴ cations/cm²", "family": "thinner and thicker dipole layers between amorphous silica and largely crystalline hafnia", "design": {"dopant": "Al", "codopant": null, "share": 50, "cations": 12}, "added_cations_1e14_per_cm2": {"Al": 10.88}, "method": "Learned potentials made this structure. NEP89 quenched the two films, and PET-MAD relaxed them, and then, with every mass set to 25 u, melted the middle of the stack at 5000 K, held it at 3200 K for 4.5 ps, cooled it to 1400 K in 9 ps and then to 100 K, and relaxed it. r²SCAN at 500 eV (PAW, Γ point, dipole correction) then relaxed it for up to 12 steps, towards 0.12 eV/Å. Atoms tagged 0 stayed where the potentials put them, and those tagged 2 moved as one body. The undoped stacks' and crystalline oxides' values were calculated beforehand in the DFT code, with the same PAW files. A threshold shift is the vacuum step of a blank, which is the same stack with a layer of HfO₂, less this stack's. The blank's layer has as many cations as this one. What HSE06 adds to the blank is taken from a blank with eight. No cell was tested for whether bonds still join the silica to the hafnia.", "check_against_measurements": "At this dose the method failed its check. With La, Al and Y, mean shifts from the blank were 0.37 V off, where predicting no shift gives 0.29, though the three came out in the measured order. From the stack with no layer, which wasn't the check's zero, they were 0.20 V off. The measured values were interpolated or scaled from other doses, and the other elements and quantities are unchecked at this one. Measured with Al alone, in other stacks: +40 mV for each 10¹⁴/cm² (Suarez-Segovia et al., IEEE Electron Device Letters), and +0.12 V for 0.56 nm of its oxide (Zheng et al., IEEE Transactions on Electron Devices, 2022).", "limits": "There is no silicon channel, gate metal or fixed charge, and the layer was put at the interface by hand. The potentials have no explicit long-range electrostatics. PET-MAD's energies favour large dipoles more than r²SCAN's do, so it probably exaggerates differences between layers. The slab's free faces can set its gap. The melt's height is fixed by an assumed volume for each oxide, which the added thickness mostly repeats.", "note": "This is one small glass. Its step scatters from glass to glass by 0.6 to 1.2 V, depending on the layer, so only the mean of many is a prediction. A state's shares are as the DFT code divides it among the atoms, and another division would give other shares.", "zero_of_the_shifts": "The blank only adds HfO₂ to HfO₂, which should shift nothing, yet its vacuum step lies 0.41 ± 0.05 V from that of the stack with no layer, for an unknown cause. So the zero of these shifts is unsure by about that much, and those from the blank were mostly more negative than the measured ones.", "threshold_shift_of_all_cells_V": {"mean": 0.295, "standard_error": 0.088, "cells": 125, "mean_from_the_stack_with_no_layer": 0.718}, "r2SCAN": {"vacuum_step_hafnia_less_silica_eV": -1.693, "slab_gap_eV": 4.233, "highest_filled_state_shares": {"Si": 0.03, "O": 0.95, "Hf": 0.0, "Al": 0.02}, "lowest_empty_state_shares": {"Si": 0.0, "O": 0.4, "Hf": 0.59, "Al": 0.0}, "threshold_shift_V": -0.032, "largest_force_left_eV_per_angstrom": 0.053, "dopants": {"Al": {"effective_coordination_number": 4.16, "oxygen_bond_angstrom": 1.79, "share_of_its_oxygens_on_Si": 0.38, "share_of_its_oxygens_on_Hf": 0.47}}, "Si_O_Si_bridges": 41, "oxygens_on_one_Si": 14, "O_O_bonds": 0}, "structure_from_the_learned_potentials": {"cell_angstrom": [10.5, 10.5, 29.0], "elements": "Si Si O O O O Si Si O Si Si Si O O Si O O O O O Si Si Si O Si Si O O Si Si O Si O O O O O Si Si O O O O O O O O O O O Si O Si O O O Si O O O Si O O O O O O O O Si Si O O O O O O O O Hf Hf O Hf Hf O O Hf O O Hf Hf O O O Hf O O O O O O O Hf O O Hf Hf Hf Hf O O Hf Hf O O O Hf Hf O O O O O O Hf O O Hf Hf O O O O Hf O O Hf O O O Hf O Hf O O O O O O O O O Al Al Al Al Al O O Al Al Al O O Al Al O Al Al O O O O O", "tags": "010100010111011111010101011000001110111100011011101101011010000110011010122222112222222112211212121211111112222112212221112122121212211111221111111111111111111111111111111111", "positions_angstrom": [[0.085, 1.847, 6.083], [1.044, 8.244, 9.19], [5.733, 1.923, 8.745], [3.119, 3.19, 12.21], [9.48, 2.924, 5.451], [9.494, 8.159, 6.022], [8.336, 3.964, 6.078], [1.83, 9.23, 12.021], [6.788, 7.422, 5.793], [3.168, 4.317, 10.953], [9.452, 1.475, 11.064], [1.652, 0.883, 16.969], [6.843, 3.628, 5.504], [4.298, 6.928, 13.824], [6.015, 8.589, 10.383], [4.656, 4.53, 14.167], [3.971, 5.64, 11.445], [9.546, 0.016, 11.682], [8.656, 5.58, 5.974], [8.399, 8.934, 13.404], [0.212, 9.227, 6.374], [0.191, 3.926, 10.9], [4.4, 2.756, 8.35], [9.814, 4.681, 12.06], [8.275, 7.118, 6.454], [8.591, 7.23, 9.619], [2.639, 0.022, 12.479], [4.267, 8.167, 5.011], [3.259, 9.254, 5.761], [3.869, 7.798, 8.13], [1.657, 8.867, 5.65], [5.261, 3.991, 5.765], [8.431, 2.304, 11.927], [8.177, 5.951, 10.556], [1.396, 9.209, 10.43], [4.216, 2.88, 5.14], [2.696, 7.858, 12.057], [5.32, 1.086, 10.13], [8.372, 5.422, 12.069], [3.778, 3.611, 9.625], [1.594, 2.156, 5.533], [10.28, 0.24, 5.886], [2.362, 7.375, 8.558], [4.986, 8.008, 9.273], [9.478, 0.516, 14.421], [8.092, 7.309, 8.075], [8.864, 1.524, 9.526], [3.74, 1.013, 10.329], [7.033, 4.489, 12.464], [3.715, 9.208, 7.332], [8.36, 7.661, 14.388], [7.609, 8.33, 10.278], [5.203, 6.975, 5.69], [0.36, 2.323, 11.206], [8.313, 3.641, 7.659], [5.397, 7.954, 11.74], [9.66, 9.944, 13.213], [0.012, 2.103, 7.684], [10.223, 7.352, 9.646], [4.516, 6.73, 7.13], [3.172, 1.799, 5.81], [5.078, 5.465, 5.065], [3.427, 1.845, 7.421], [1.608, 4.678, 10.757], [9.914, 3.947, 9.49], [3.462, 0.288, 5.254], [4.916, 3.97, 7.377], [6.067, 10.195, 10.258], [4.04, 1.738, 14.017], [9.313, 2.744, 8.552], [4.1, 7.097, 12.261], [0.502, 9.185, 7.992], [3.164, 2.483, 20.251], [4.454, 4.166, 22.176], [1.978, 2.411, 23.934], [4.787, 5.916, 23.988], [10.037, 2.408, 23.988], [1.978, 5.913, 23.934], [8.576, 7.486, 18.409], [9.79, 5.827, 18.421], [3.344, 9.413, 22.461], [7.227, 9.414, 23.932], [5.932, 7.662, 23.562], [0.68, 4.158, 23.563], [4.454, 0.664, 22.177], [1.927, 7.663, 21.975], [0.68, 7.659, 23.562], [3.152, 7.638, 18.223], [8.492, 0.647, 18.929], [0.683, 0.659, 23.564], [8.595, 9.412, 22.46], [7.039, 7.705, 15.359], [6.098, 9.225, 19.293], [9.707, 0.66, 22.176], [4.533, 2.393, 18.406], [7.177, 7.659, 21.975], [0.414, 3.834, 18.254], [1.978, 9.411, 23.934], [0.587, 9.427, 19.872], [7.228, 5.914, 23.935], [8.39, 5.793, 20.296], [0.574, 2.275, 20.112], [6.979, 4.226, 19.932], [5.71, 4.203, 18.255], [8.26, 4.236, 18.204], [1.854, 7.77, 19.781], [4.374, 5.94, 18.529], [3.343, 5.915, 22.461], [5.93, 0.662, 23.563], [4.786, 9.412, 23.988], [7.225, 2.411, 23.933], [6.224, 9.472, 17.094], [9.507, 9.331, 18.536], [10.038, 5.91, 23.986], [1.927, 4.162, 21.978], [5.768, 5.956, 20.09], [8.594, 2.409, 22.462], [8.594, 5.91, 22.46], [4.784, 2.415, 23.989], [8.379, 9.198, 20.352], [2.955, 4.206, 18.068], [5.588, 1.881, 11.585], [9.704, 4.158, 22.177], [8.398, 2.701, 20.33], [3.344, 2.414, 22.46], [7.177, 0.661, 21.976], [5.689, 0.74, 18.111], [5.929, 4.163, 23.564], [9.483, 2.389, 18.649], [7.174, 4.164, 21.978], [8.386, 9.759, 16.85], [1.927, 0.664, 21.976], [9.705, 7.661, 22.174], [7.094, 7.523, 19.817], [6.103, 7.187, 17.878], [0.459, 7.786, 17.854], [6.811, 0.527, 19.898], [5.842, 2.378, 19.993], [4.456, 7.664, 22.174], [10.037, 9.41, 23.987], [1.778, 0.621, 19.908], [3.107, 5.876, 20.229], [1.762, 4.047, 19.852], [3.029, 9.451, 20.363], [0.565, 9.116, 13.067], [2.263, 7.253, 15.616], [0.652, 5.938, 19.828], [8.301, 2.23, 16.704], [6.99, 4.945, 15.739], [1.921, 9.935, 16.356], [4.515, 5.986, 16.431], [6.641, 2.659, 14.106], [2.99, 8.55, 16.606], [7.007, 3.54, 16.898], [3.479, 5.95, 15.012], [3.367, 3.39, 14.025], [3.614, 1.389, 12.104], [2.842, 1.099, 18.136], [6.564, 0.316, 15.463], [6.357, 4.427, 14.166], [6.896, 2.671, 12.377], [5.505, 1.631, 15.024], [1.535, 2.29, 16.207], [5.377, 2.663, 16.451], [1.522, 4.042, 16.675], [0.59, 7.15, 16.122], [4.578, 9.065, 16.262], [8.321, 0.678, 15.738], [6.195, 6.488, 16.256], [9.703, 7.585, 15.24], [2.38, 4.461, 15.083], [0.321, 0.719, 17.972], [8.253, 6.384, 13.359], [0.343, 5.48, 16.613]]}, "structure_after_r2SCAN": {"cell_angstrom": [10.5, 10.5, 29.0], "elements": "Si Si O O O O Si Si O Si Si Si O O Si O O O O O Si Si Si O Si Si O O Si Si O Si O O O O O Si Si O O O O O O O O O O O Si O Si O O O Si O O O Si O O O O O O O O Si Si O O O O O O O O Hf Hf O Hf Hf O O Hf O O Hf Hf O O O Hf O O O O O O O Hf O O Hf Hf Hf Hf O O Hf Hf O O O Hf Hf O O O O O O Hf O O Hf Hf O O O O Hf O O Hf O O O Hf O Hf O O O O O O O O O Al Al Al Al Al O O Al Al Al O O Al Al O Al Al O O O O O", "tags": "010100010111011111010101011000001110111100011011101101011010000110011010122222112222222112211212121211111112222112212221112122121212211111221111111111111111111111111111111111", "positions_angstrom": [[0.085, 1.847, 6.083], [1.062, 8.228, 9.168], [5.733, 1.923, 8.745], [3.233, 3.037, 12.183], [9.48, 2.924, 5.451], [9.494, 8.159, 6.022], [8.336, 3.964, 6.078], [1.972, 9.078, 11.971], [6.788, 7.422, 5.793], [3.241, 4.218, 10.984], [9.582, 1.329, 11.02], [1.903, 0.599, 16.797], [6.843, 3.628, 5.504], [4.48, 6.777, 13.766], [6.069, 8.518, 10.337], [4.851, 4.342, 14.04], [4.1, 5.515, 11.421], [9.732, -0.171, 11.548], [8.656, 5.58, 5.974], [8.573, 8.706, 13.286], [0.212, 9.227, 6.374], [0.278, 3.828, 10.869], [4.4, 2.756, 8.35], [9.866, 4.546, 12.021], [8.275, 7.118, 6.454], [8.634, 7.178, 9.596], [2.776, -0.145, 12.47], [4.267, 8.167, 5.011], [3.259, 9.254, 5.761], [3.869, 7.798, 8.13], [1.657, 8.867, 5.65], [5.261, 3.991, 5.765], [8.614, 2.025, 12.045], [8.239, 5.849, 10.471], [1.504, 9.149, 10.403], [4.216, 2.88, 5.14], [2.822, 7.702, 11.986], [5.361, 0.989, 10.051], [8.416, 5.255, 11.954], [3.779, 3.551, 9.624], [1.594, 2.156, 5.533], [10.28, 0.24, 5.886], [2.362, 7.375, 8.558], [4.992, 7.945, 9.273], [9.662, 0.294, 14.296], [8.092, 7.309, 8.075], [8.865, 1.53, 9.542], [3.791, 0.894, 10.294], [7.135, 4.24, 12.286], [3.715, 9.208, 7.332], [8.515, 7.436, 14.27], [7.664, 8.248, 10.307], [5.203, 6.975, 5.69], [0.465, 2.217, 11.111], [8.313, 3.641, 7.659], [5.49, 7.892, 11.71], [9.818, 9.74, 13.081], [0.012, 2.103, 7.684], [10.257, 7.326, 9.633], [4.516, 6.73, 7.13], [3.172, 1.799, 5.81], [5.078, 5.465, 5.065], [3.427, 1.845, 7.421], [1.683, 4.605, 10.829], [9.99, 3.92, 9.469], [3.462, 0.288, 5.254], [4.916, 3.97, 7.377], [6.138, 10.11, 10.099], [4.232, 1.529, 13.93], [9.313, 2.744, 8.552], [4.235, 6.976, 12.217], [0.502, 9.185, 7.992], [3.488, 2.162, 20.091], [4.808, 3.837, 22.011], [2.332, 2.082, 23.768], [5.14, 5.587, 23.822], [10.39, 2.079, 23.823], [2.332, 5.584, 23.769], [8.83, 7.175, 18.221], [10.06, 5.532, 18.281], [3.698, 9.084, 22.295], [7.58, 9.085, 23.767], [6.286, 7.333, 23.397], [1.034, 3.829, 23.398], [4.808, 0.335, 22.012], [2.28, 7.334, 21.81], [1.033, 7.33, 23.397], [3.393, 7.313, 18.071], [8.783, 0.336, 18.802], [1.036, 0.33, 23.398], [8.948, 9.082, 22.295], [7.234, 7.507, 15.296], [6.412, 8.917, 19.158], [10.06, 0.331, 22.01], [4.816, 2.072, 18.28], [7.531, 7.33, 21.81], [0.675, 3.541, 18.13], [2.332, 9.082, 23.768], [0.898, 9.122, 19.662], [7.582, 5.585, 23.77], [8.721, 5.484, 20.136], [0.894, 1.941, 19.945], [7.281, 3.916, 19.779], [5.974, 3.897, 18.124], [8.518, 3.947, 18.037], [2.142, 7.462, 19.634], [4.653, 5.628, 18.4], [3.697, 5.586, 22.296], [6.283, 0.333, 23.398], [5.14, 9.083, 23.822], [7.578, 2.082, 23.767], [6.46, 9.162, 16.945], [9.777, 9.021, 18.352], [10.391, 5.58, 23.82], [2.28, 3.833, 21.812], [6.085, 5.636, 19.961], [8.947, 2.08, 22.296], [8.948, 5.581, 22.295], [5.138, 2.086, 23.824], [8.72, 8.853, 20.19], [3.204, 3.914, 17.922], [5.691, 1.71, 11.521], [10.058, 3.829, 22.012], [8.736, 2.409, 20.167], [3.698, 2.085, 22.295], [7.53, 0.332, 21.811], [5.94, 0.426, 17.987], [6.283, 3.834, 23.399], [9.757, 2.078, 18.467], [7.528, 3.834, 21.812], [8.623, 9.49, 16.703], [2.28, 0.335, 21.81], [10.059, 7.332, 22.008], [7.397, 7.209, 19.665], [6.352, 6.876, 17.766], [0.694, 7.471, 17.66], [7.103, 0.223, 19.748], [6.162, 2.077, 19.85], [4.809, 7.335, 22.009], [10.39, 9.08, 23.822], [2.084, 0.3, 19.746], [3.427, 5.546, 20.092], [2.053, 3.73, 19.701], [3.346, 9.131, 20.2], [0.707, 8.901, 12.991], [2.46, 6.965, 15.478], [0.966, 5.637, 19.66], [8.503, 1.939, 16.582], [7.201, 4.693, 15.609], [2.166, 9.65, 16.185], [4.744, 5.723, 16.312], [6.805, 2.454, 14.01], [3.2, 8.247, 16.461], [7.238, 3.272, 16.756], [3.706, 5.704, 14.896], [3.576, 3.175, 13.966], [3.726, 1.226, 12.063], [3.098, 0.805, 17.962], [6.768, 0.046, 15.317], [6.549, 4.221, 14.029], [7.045, 2.434, 12.282], [5.712, 1.371, 14.902], [1.786, 2.015, 16.052], [5.604, 2.378, 16.333], [1.761, 3.757, 16.552], [0.783, 6.824, 15.938], [4.796, 8.762, 16.169], [8.518, 0.41, 15.61], [6.417, 6.226, 16.135], [9.889, 7.24, 15.047], [2.604, 4.231, 15.0], [0.564, 0.425, 17.773], [8.196, 6.162, 13.277], [0.556, 5.161, 16.456]]}, "run_times": ["melt and quench of 2 cells with the learned potential PET-MAD, 64 runs (174 atoms): 3,056 to 6,190 s each on 4 vCPUs (AMD EPYC).", "r²SCAN relaxation, 128 runs (174 atoms): 103 to 1,002 s each on 16 vCPUs (AMD EPYC, Intel Xeon).", "HSE06 single point, 4 runs (174 atoms): 357 to 930 s each on 16 vCPUs (AMD EPYC, Intel Xeon)."]}